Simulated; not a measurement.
{"material": "amorphous Ge₃₇In₂₀Se₄₃", "family": "selector and phase-change alloys", "design": {"base": "Se", "second": "In", "second_percent": 20, "third": "Ge", "third_percent": 37, "fourth": null, "fourth_percent": 0}, "nominal_atomic_percent": {"Ge": 37.0, "In": 20.0, "Se": 43.0}, "method": "One cell of this glass, which learned potentials quenched from the melt and DFT then relaxed. One cell's values scatter about the glass's. The melts were cooled under a load, which was chosen to bring six trial glasses near their measured densities. So fast a quench leaves more disorder than a real glass has, and the composition may really crystallise or unmix. VASP then calculated the cells in r²SCAN+rVV10 at one k-point, without spin. A cell counts as relaxed if no force is over 0.15 eV/Å. A learned potential proposes how the ions follow a strain or a field, and directions in which it slides are pinned. That can leave one cell's modulus a fifth too high. The moduli are Voigt's averages, an upper bound. Neighbours are counted within 0.4 Å of the sum of their covalent radii but not across four-membered rings, and their means are over the atoms. The mean bond length averages each kind of bond's median. The formation energy is from the elements' crystals and molecules, whose runs had their own cutoff and k-meshes, with no correction. The electrons' responses are plain r²SCAN's. The spectrum is of independent electrons on a finer mesh, with the empty bands raised by HSE06's shift. Tauc's line is fitted where α is 100,000 to 400,000 per cm. The index is at 1550 nm, from that spectrum alone. The index leaves out the defects' absorption, below the Tauc gap or under 0.25 eV in r²SCAN. A nearly gapless cell's index can be a fifth from the others'.", "check_against_measurements": {"summary": "Against measurements on chalcogenide films and glasses, this method's mean error, and its root-mean-square error in a change, were: density 3% low and 4% (32 cases, and 1 with no value); Young's modulus 14% low and 20% (32 cases); index 7% high and 11% (18 cases); dielectric constant κ 4% high and 24% (8 cases, and 2 with no value); Tauc gap 22% low and 29% (27 cases). Over amorphous materials of all sorts, they were 1% high and 2% for 50 bond lengths, and 1% high and 13% for 53 coordination numbers. Between like materials the Tauc gap did no better than predicting no change. There were too few cases to judge dielectric constant κ. No formation energy or thermal conductivity was compared.", "properties": {"density": {"bar": "met", "least_change_taken_as_resolved": "10%"}, "Young's modulus": {"bar": "missed, with an error in a change of 20%, against a bar of 13% and 44% for predicting no change", "least_change_taken_as_resolved": "22%"}, "refractive index": {"bar": "missed, with an error in a change of 11%, against a bar of 3.5% and 22% for predicting no change", "least_change_taken_as_resolved": "13%"}, "mean bond length": {"bar": "missed, with an error in a change of 2.7% among films, against a bar of 2% and 22% for predicting no change", "least_change_taken_as_resolved": "4%"}, "mean coordination number": {"bar": "missed, with an error in a change of 13% (15% among films), against a bar of 10% and 69% for predicting no change", "least_change_taken_as_resolved": "17%"}}, "failed": {"Tauc gap, between like materials": "an error in a change of 29%, against a bar of 9% and 24% for predicting no change"}}, "atoms_in_the_cell": {"Ge": 37, "In": 20, "Se": 43}, "density_g_per_cm3": 5.377, "youngs_modulus_gpa": 42.695, "mean_coordination": 3.4, "mean_bond_length_angstrom": 2.592, "formation_energy_ev_per_atom": -0.241, "bulk_modulus_gpa": 37.001, "shear_modulus_gpa": 16.325, "failures": [], "structure_from_the_learned_potential": {"cubic_cell_side_angstrom": 13.776, "positions_angstrom": {"Ge": [[3.942, 3.619, 2.613], [11.681, 3.167, 2.372], [0.805, 12.179, 10.825], [5.285, 8.06, 12.579], [10.701, 8.839, 9.666], [4.929, 5.5, 12.044], [8.24, 0.494, 13.658], [6.142, 1.861, 13.584], [13.633, 13.418, 12.706], [3.046, 8.896, 4.881], [11.935, 2.797, 9.981], [7.561, 10.995, 9.744], [5.459, 11.529, 1.417], [5.266, 1.614, 2.094], [4.79, 0.794, 11.698], [2.585, 3.522, 9.292], [1.311, 11.233, 7.027], [6.882, 4.058, 12.7], [7.099, 8.773, 10.817], [11.369, 0.501, 2.36], [5.325, 5.704, 9.575], [0.121, 3.414, 8.561], [11.798, 0.99, 11.704], [7.298, 1.452, 3.493], [1.643, 13.576, 1.756], [4.275, 9.393, 0.845], [13.068, 12.812, 1.214], [8.122, 12.847, 11.448], [8.846, 9.994, 4.199], [7.939, 11.288, 2.196], [4.03, 13.279, 2.474], [3.608, 12.868, 4.849], [9.364, 11.028, 7.916], [9.623, 4.685, 2.069], [12.373, 6.709, 9.672], [8.32, 3.692, 3.903], [8.889, 13.632, 2.189]], "In": [[0.816, 8.556, 12.543], [9.327, 5.359, 7.599], [4.282, 9.218, 8.463], [7.445, 7.628, 3.862], [2.275, 1.265, 5.699], [3.169, 11.483, 11.781], [1.442, 6.066, 5.519], [12.855, 5.425, 12.779], [11.694, 12.634, 8.075], [11.526, 10.59, 4.133], [5.416, 2.946, 6.7], [11.093, 0.991, 6.352], [5.657, 11.828, 6.121], [1.434, 3.878, 1.827], [8.303, 2.91, 10.776], [11.236, 6.769, 5.459], [7.308, 7.751, 0.923], [13.052, 7.102, 2.211], [3.502, 7.482, 2.501], [11.037, 10.393, 12.401]], "Se": [[6.402, 7.675, 8.651], [8.285, 11.777, 5.78], [12.763, 10.539, 6.86], [10.168, 6.903, 2.747], [3.51, 3.636, 5.032], [1.607, 6.568, 0.896], [5.329, 11.649, 8.823], [11.071, 4.907, 10.891], [12.143, 7.774, 13.608], [3.341, 5.543, 8.237], [9.104, 7.548, 11.1], [5.355, 9.174, 5.459], [6.903, 0.718, 10.145], [13.229, 3.205, 0.189], [13.278, 4.764, 3.54], [10.416, 3.224, 5.02], [3.478, 8.864, 11.026], [13.083, 5.535, 7.671], [7.295, 5.338, 5.338], [8.531, 10.071, 0.207], [9.625, 8.669, 7.399], [2.115, 10.398, 0.293], [3.234, 3.726, 11.626], [1.883, 0.799, 13.33], [2.04, 8.715, 7.225], [1.969, 11.116, 4.457], [0.256, 13.665, 9.071], [9.965, 2.496, 8.688], [10.03, 2.05, 13.024], [12.168, 13.239, 4.369], [13.327, 8.493, 4.34], [10.552, 12.983, 10.658], [3.611, 1.616, 8.223], [6.779, 4.061, 8.644], [6.901, 0.99, 5.845], [0.706, 6.346, 10.915], [13.713, 2.323, 6.459], [5.257, 5.543, 2.192], [12.21, 10.683, 1.453], [13.73, 10.002, 10.455], [5.495, 12.207, 12.761], [8.602, 5.438, 13.749], [0.938, 1.557, 3.221]]}}, "structure_relaxed_by_dft": {"cubic_cell_side_angstrom": 13.729, "positions_angstrom": {"Ge": [[3.968, 3.478, 2.456], [11.83, 3.046, 2.866], [0.835, 12.112, 11.013], [5.537, 7.934, 12.76], [10.478, 8.53, 9.648], [4.692, 5.594, 12.295], [8.149, 0.493, 13.473], [6.072, 1.89, 13.437], [13.652, 13.683, 12.665], [2.53, 9.403, 4.435], [11.924, 2.781, 9.872], [7.421, 10.948, 9.704], [5.429, 11.321, 1.521], [5.228, 1.414, 2.03], [4.618, 0.916, 11.524], [2.581, 3.282, 9.151], [1.271, 11.125, 7.674], [6.807, 4.214, 12.769], [6.867, 8.729, 10.752], [11.184, 0.605, 2.394], [5.085, 5.8, 9.714], [0.168, 3.229, 8.412], [11.707, 1.09, 11.657], [7.328, 1.493, 3.378], [1.62, 13.481, 1.857], [4.366, 9.171, 0.868], [12.928, 13.008, 1.165], [8.047, 12.895, 11.279], [8.757, 9.865, 4.166], [7.843, 11.252, 2.272], [3.996, 13.044, 2.572], [3.796, 13.08, 5.033], [9.281, 10.86, 7.92], [9.928, 4.628, 2.106], [12.431, 6.543, 9.521], [8.359, 3.751, 3.761], [8.805, 13.556, 2.055]], "In": [[0.903, 8.464, 12.531], [9.554, 5.352, 7.278], [3.533, 9.374, 8.516], [7.236, 7.606, 3.721], [2.341, 1.474, 5.669], [3.136, 11.398, 12.088], [2.525, 6.224, 4.793], [12.949, 5.375, 12.779], [11.552, 12.586, 8.014], [11.252, 10.645, 3.493], [5.665, 3.161, 6.728], [9.996, 0.654, 6.328], [5.655, 11.543, 6.1], [1.388, 3.89, 1.931], [8.193, 3.121, 10.728], [11.779, 7.456, 5.755], [7.505, 7.659, 0.855], [13.143, 7.146, 2.309], [3.737, 7.165, 2.437], [10.752, 10.172, 12.164]], "Se": [[5.822, 7.872, 8.618], [8.298, 11.706, 5.792], [12.752, 10.358, 7.279], [10.468, 6.775, 3.036], [3.695, 3.709, 4.937], [1.671, 6.491, 0.78], [5.198, 11.597, 8.746], [11.126, 4.827, 10.884], [12.13, 7.705, 13.59], [3.229, 5.396, 8.221], [8.719, 7.198, 10.804], [5.199, 9.345, 4.72], [6.897, 0.855, 9.993], [13.139, 3.205, 0.347], [0.188, 5.168, 4.023], [10.308, 3.073, 5.109], [3.257, 8.901, 11.063], [13.103, 5.337, 7.54], [7.263, 5.31, 5.254], [8.539, 10.101, 0.274], [9.366, 8.518, 7.355], [2.124, 10.2, 0.574], [3.209, 3.156, 11.382], [2.05, 0.833, 13.45], [2.047, 8.162, 6.601], [1.753, 11.736, 5.225], [0.596, 13.269, 8.91], [9.894, 2.57, 8.632], [9.938, 2.084, 12.97], [11.736, 13.122, 4.421], [13.391, 9.135, 3.989], [10.592, 12.909, 10.67], [3.814, 1.59, 8.019], [6.871, 4.465, 8.655], [7.047, 1.047, 5.797], [0.774, 6.228, 10.841], [13.612, 1.851, 6.534], [5.484, 5.195, 1.892], [12.093, 10.848, 0.946], [13.384, 10.069, 10.803], [5.517, 12.065, 12.889], [8.849, 5.386, 0.037], [0.913, 1.528, 3.317]]}}, "run_times": ["melt and quench on a learned NEP in LAMMPS, and an anneal on PET-MAD-S 1.6, 6 runs (100 atoms): 1,132 to 1,195 s each on 4 vCPUs (AMD EPYC).", "r²SCAN+rVV10 relaxation in VASP, 6 runs (100 atoms): 742 to 1,382 s each on 16 vCPUs (AMD EPYC, Intel Xeon).", "r²SCAN response to a field in VASP, 4 runs (100 atoms): 1,537 to 3,873 s each on 16 vCPUs (AMD EPYC, Intel Xeon).", "r²SCAN+rVV10 force constants in VASP, 4 runs (100 atoms): 427 to 653 s each on 16 vCPUs (AMD EPYC, Intel Xeon).", "r²SCAN+rVV10 elastic constants in VASP, 6 runs (100 atoms): 656 to 1,191 s each on 16 vCPUs (AMD EPYC, Intel Xeon).", "HSE06 levels in VASP, 4 runs (100 atoms): 141 to 218 s each on 16 vCPUs (AMD EPYC).", "r²SCAN optical spectrum in VASP, 4 runs (100 atoms): 315 to 646 s each on 16 vCPUs (AMD EPYC, Intel Xeon)."]}